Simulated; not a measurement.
{"formula": "TiCrFeAl", "space_group": "F-43m", "property": "band gap", "method": {"name": "HSE06, without phonons or spin–orbit coupling", "program": "dft", "known_error": "In our tests on 44 magnetic insulators of 3d metals, HSE06 missed the measured gap, mostly an edge of absorption, by 0.7 eV on average, and was usually too wide."}, "notes": ["The least direct gap is taken within one spin.", "HSE06 can open a false gap in a magnetic chalcogenide, pnictide or intermetallic compound of V, Cr, Fe, Co or Ni that is really a metal, or make a real gap far too wide: in one of our tests three times the measured one.", "The remaining notes are on the crystal's structure and ground state.", "r²SCAN puts the magnetic metals Cr, Fe and Co too low in energy beside many of their compounds, so one that has been made can seem unstable, most of all where that element is among its competing phases.", "r²SCAN can choose the wrong magnetic order, or give one to a crystal that really has none."], "caution": "Some of these results are doubtful; see the notes after them.", "values": {"band_gap_eV": 1.33, "gap_type": "between opposite spins", "valence_top_at": "Γ", "conduction_bottom_at": "X", "least_direct_gap_eV": 2.01, "least_direct_gap_at": "X"}, "structure": {"cell": {"a": 5.968}, "sites": [["Ti", "4a", 0, 0, 0], ["Cr", "4c", 0.25, 0.25, 0.25], ["Fe", "4d", 0.75, 0.75, 0.75], ["Al", "4b", 0.5, 0.5, 0.5]], "relaxed_in": "r²SCAN", "starting_structure": "a calculated one from the Open Quantum Materials Database"}, "ground_state": {"method": "r²SCAN", "program": "dft", "energy_above_hull_meV_per_atom": 4, "band_gap_eV": 0.53, "magnetic_order": "ferromagnetic"}, "notes_on_the_results": {"notes": ["The valence top is in the majority spin, and the conduction bottom in the other.", "The moments change markedly in HSE06: one on Fe is 0.83 μB, against 0.01 μB in r²SCAN."]}, "run_times": {"this_property": ["HSE06 single point with band energies (4 atoms, 5×5×5 k-mesh, bands at 6 k-points, spin-polarised): 18 s on 16 vCPUs (AMD EPYC)."]}}